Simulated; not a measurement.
{"material": "amorphous Co₅₀Fe₃₉B₁₁", "nominal_atomic_percent": {"B": 11.0, "Co": 50.0, "Fe": 39.0}, "how_its_cells_were_made": "The learned potential PET-OMat-S 1.0 cooled 4 melts of about 100 atoms (starting temperature 2700 to 3000 K) at 74 to 81 K/ps, with its pressure corrected to DFT's, to 45% of their starting temperature, and then to 300 K in a few ps. VASP, in r²SCAN at one k-point, with collinear spin from a ferromagnetic start, then relaxed each glass's atoms and volume at 0 K. So fast a quench leaves more disorder than a real glass has, and the composition may really crystallise or unmix.", "cell": "Number 3 of 4. One cell's values scatter about the glass's.", "atoms_in_the_cell": {"B": 11, "Co": 49, "Fe": 38}, "structure": {"method": "A learned potential's quench, relaxed in r²SCAN by VASP.", "cubic_cell_side_angstrom": 10.178, "positions_angstrom": {"B": [[0.91, 2.03, 7.5], [6.84, 1.77, 0.17], [3.91, 1.55, 9.86], [6.15, 6.4, 3.43], [6.4, 5.21, 6.15], [1.23, 9.37, 1.13], [2.21, 1.13, 4.68], [5.64, 8.22, 6.2], [1.69, 4.18, 2.62], [7.73, 4.31, 1.75], [5.85, 0.74, 3.01]], "Co": [[0.53, 7.65, 0.48], [3.4, 10.05, 8.64], [0.6, 5.83, 6.97], [6.98, 6.9, 5.14], [7.66, 3.07, 8.21], [7.56, 0.77, 8.72], [2.81, 5.72, 3.53], [1.0, 4.6, 4.58], [9.62, 9.56, 7.75], [6.49, 3.82, 0.23], [5.58, 2.47, 4.22], [4.79, 6.34, 6.52], [8.7, 2.72, 0.56], [1.55, 2.58, 5.78], [6.7, 5.97, 1.6], [6.34, 1.49, 6.57], [5.15, 1.81, 1.3], [1.19, 2.36, 3.31], [9.78, 3.6, 6.73], [1.64, 0.08, 2.91], [9.44, 4.42, 8.93], [9.81, 1.81, 8.93], [7.17, 6.18, 9.48], [1.15, 9.8, 9.37], [4.92, 7.71, 8.66], [5.37, 10.12, 9.94], [4.99, 3.47, 6.34], [2.97, 0.24, 0.93], [5.49, 9.84, 7.59], [3.93, 1.16, 5.82], [9.2, 1.01, 2.75], [7.17, 0.06, 1.46], [0.96, 8.56, 5.97], [6.71, 8.36, 2.96], [9.86, 8.89, 2.47], [1.55, 3.88, 8.19], [5.5, 2.18, 8.79], [8.14, 5.31, 7.24], [1.8, 0.34, 6.91], [0.21, 0.38, 4.86], [3.25, 3.34, 4.15], [3.76, 1.18, 3.31], [2.91, 4.52, 6.29], [3.35, 2.35, 7.69], [9.3, 7.06, 8.79], [0.64, 5.94, 2.2], [1.16, 5.82, 9.52], [6.86, 7.17, 7.45], [7.17, 4.55, 3.69]], "Fe": [[0.88, 3.75, 0.54], [9.34, 2.68, 4.55], [9.1, 7.53, 6.5], [1.47, 7.86, 8.09], [2.81, 9.26, 4.62], [3.84, 3.72, 9.76], [2.23, 7.89, 2.45], [7.47, 8.71, 9.06], [4.88, 5.88, 0.02], [3.61, 8.6, 6.75], [9.05, 5.51, 0.68], [7.48, 9.43, 6.5], [0.61, 1.34, 1.11], [5.75, 4.74, 8.18], [4.96, 4.2, 2.15], [0.5, 7.18, 4.2], [7.54, 0.91, 4.48], [4.91, 5.09, 4.54], [3.14, 8.02, 0.1], [5.44, 9.86, 4.86], [9.57, 3.88, 2.6], [7.2, 2.39, 2.43], [8.97, 1.39, 6.63], [2.49, 6.72, 5.65], [5.86, 8.07, 0.65], [1.95, 1.85, 9.42], [4.5, 9.33, 2.34], [8.68, 8.91, 4.48], [3.17, 5.96, 8.28], [2.87, 2.67, 1.56], [2.73, 5.44, 1.06], [9.2, 10.0, 0.2], [8.52, 6.59, 3.07], [4.47, 6.81, 2.21], [7.38, 3.4, 5.77], [8.3, 7.81, 0.99], [4.58, 7.61, 4.43], [9.04, 5.31, 5.04]]}}, "density": {"method": "The volume that VASP's r²SCAN gave after the learned potential's quench.", "known_error": "Against 31 measured amorphous metals it was 3% high on average, and its root-mean-square error in a change was 9%.", "g_per_cm3": 8.08}}